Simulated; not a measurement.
{"formula": "Tl2Cu2MnBr6", "space_group": "C2/m", "property": "magnetic ground state among collinear orders", "method": {"name": "r²SCAN+U+rVV10 (U = 1.7 eV on Mn)", "program": "dft", "known_error": "On oxides and halides with a U in our tests, it told rightly whether a magnet has a net moment or is an antiferromagnet in 158 of 184, missed measured ordered moments by 0.3 μB on average, and gave an order to 10 of 11 that really have none. Its competing phases and elements may have used any of our builds. Put on one zero, their energies agreed within 0.13 meV per atom in nine of ten, but about one magnetic run in fifty ended in another state."}, "notes": ["The moments are spins alone, and a site's is that within a sphere whose radius is about 0.4 of its atom's shortest bond.", "The values with spin–orbit coupling rest on a further run, with no atom moved and the spins started along c. All the others leave it out.", "r²SCAN binds monovalent Cu in halides too weakly against divalent Cu and the metal, by 0.3 to 0.5 eV for each Cu atom in our tests against measurement. So it makes the real CuCl, CuBr and CuI unstable, and halides with less Cu too stable.", "In our tests on five chlorides and bromides, the gap in r²SCAN with a U was up to 1.5 eV too narrow."], "caution": "Some of these results are doubtful; see the notes after them.", "structure": {"cell": {"a": 13.457, "b": 7.437, "c": 7.445, "beta": 124.56}, "sites": [["Tl", "4i", 0.2554, 0, 0.7336], ["Cu", "4i", 0.4401, 0, 0.2815], ["Mn", "2a", 0, 0, 0], ["Br", "4i", 0.238, 0, 0.1657], ["Br", "8j", 0.0498, 0.2435, 0.3013]], "relaxed_in": "r²SCAN+U+rVV10 (U = 1.7 eV on Mn)", "starting_structure": "a calculated one from the Alexandria database"}, "values": {"magnetic_order": "antiferromagnetic", "kind_of_order_is_decided_in_this_method": true, "net_moment_μB_per_formula_unit": 0.0, "site_moments_μB": {"Mn": [4.52, -4.52]}, "with_spin_orbit": {"sizes_of_spin_moments_μB": {"Mn": 4.52}}, "without_it_on_the_same_k_points": {"sizes_of_spin_moments_μB": {"Mn": 4.52}}, "list_of_orders": [{"order": "the ground state's order (spins opposed in all of the Mn–Mn pairs at 7.44 Å and half at 7.60 Å)", "energy_meV_per_magnetic_atom": -4.6}, {"order": "spins opposed in half of the Mn–Mn pairs at 7.44 Å and half at 7.60 Å", "energy_meV_per_magnetic_atom": -3.6}, {"order": "spins opposed in none of the Mn–Mn pairs at 7.44 Å and all at 7.60 Å", "energy_meV_per_magnetic_atom": -3.1}, {"order": "spins opposed in half of the Mn–Mn pairs at 7.44 Å and all at 7.60 Å", "energy_meV_per_magnetic_atom": -3.0}, {"order": "parallel spins", "energy_meV_per_magnetic_atom": 0}]}, "ground_state": {"method": "r²SCAN+U+rVV10", "program": "dft", "energy_above_hull_meV_per_atom": 69}, "notes_on_the_results": {"notes": ["By their coarse meshes of k-points, the list's energies can be several meV off.", "Spins are opposed in all of the Mn–Mn pairs at 7.44 Å and in half at 7.60 Å. The spins form alternating (1 1 −1) layers, 5.3 Å apart. With its spins parallel, the net moment is 5.00 μB per formula unit, which counts the spin outside the spheres too.", "This is the lowest state found from six collinear starts. The list's distances and energies, per Mn, are from rougher runs with fewer k-points, on the structure relaxed from parallel spins. With the full k-points, and relaxed only where that promised a gain, this state lies 4.6 meV per Mn below parallel spins. Relaxing this order promised next to no gain, so its structure is the one to which the parallel start relaxed. The list leaves out further states, from −2.0 up."]}}